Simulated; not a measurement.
{"formula": "C7H16ClNO4", "space_group": "P2_1", "property": "refractive index and optical absorption", "method": {"name": "r²SCAN+rVV10 by independent particles, moved to HSE06's gap, without excitons, local fields, phonons or spin–orbit coupling", "program": "dft", "known_error": "In our tests on three crystals of molecules or rare-gas atoms the refractive index was 6 to 9% too high, partly because their relaxed cells are denser than the measured ones."}, "notes": ["The onsets rest on HSE06's gap, which is too narrow in such crystals, and leave out excitons, which lower a real edge and so take back much of that error, or reverse it. In our two tests, that gap lay 0.3 and 0.4 eV above the measured edge of absorption.", "Coordinates of k are in the reciprocal axes of the conventional cell.", "The remaining notes are on the crystal's structure and ground state.", "In a crystal of molecules, the gap in r²SCAN+rVV10 was typically 35 to 45% narrower than by G₀W₀ in our tests."], "values": {"refractive_index_at_long_wavelengths": 1.6, "electronic_permittivity": 2.56, "refractive_index_at_589_nm": 1.61, "refractive_index_at_589_nm_by_polarisation": {"along b": 1.6, "at 42° from c": 1.61, "at 40° from a": 1.62}, "birefringence_at_long_wavelengths": 0.02, "birefringence_at_589_nm": 0.021, "abbe_number": 70, "onset_of_direct_absorption_at_1_per_μm_eV": 7.41, "onset_above_band_gap_eV": 0.16, "onset_of_direct_absorption_at_10_per_μm_eV": 8.03, "direct_absorption_at_589_nm_per_μm": 0, "efficiency_of_an_ideal_solar_cell_0.5_μm_thick_by_direct_absorption_percent": 0.0}, "structure": {"cell": {"a": 6.918, "b": 7.233, "c": 9.313, "beta": 91.79}, "sites": [["C", "2a", 0.0257, 0, 0.3098], ["C", "2a", 0.0583, 0.6871, 0.7336], ["C", "2a", 0.1368, 0.6994, 0.2061], ["C", "2a", 0.2253, 0.0216, 0.3832], ["C", "2a", 0.2708, 0.6799, 0.7754], ["C", "2a", 0.3307, 0.8376, 0.406], ["C", "2a", 0.3408, 0.7337, 0.2654], ["H", "2a", 0.0244, 0.2429, 0.1777], ["H", "2a", 0.0363, 0.7813, 0.6429], ["H", "2a", 0.0984, 0.3597, 0.8646], ["H", "2a", 0.0694, 0.4273, 0.617], ["H", "2a", 0.0512, 0.6218, 0.2822], ["H", "2a", 0.1161, 0.9523, 0.1019], ["H", "2a", 0.1413, 0.6256, 0.1044], ["H", "2a", 0.2489, 0.7531, 0.4812], ["H", "2a", 0.3037, 0.1951, 0.5345], ["H", "2a", 0.3146, 0.1095, 0.3152], ["H", "2a", 0.3206, 0.8182, 0.8049], ["H", "2a", 0.354, 0.6288, 0.6852], ["H", "2a", 0.4261, 0.5669, 0.9339], ["H", "2a", 0.4223, 0.8158, 0.1888], ["H", "2a", 0.4694, 0.0512, 0.7893], ["H", "2a", 0.4824, 0.4388, 0.4478], ["O", "2a", 0.1966, 0.108, 0.5171], ["O", "2a", 0.2936, 0.5578, 0.8949], ["O", "2a", 0.4348, 0.5604, 0.2857], ["O", "2a", 0.4787, 0.3684, 0.538], ["N", "2a", 0.0395, 0.8797, 0.1789], ["Cl", "2a", 0.293, 0.1091, 0.9714]], "relaxed_in": "r²SCAN+rVV10", "starting_structure": "a measured one from the Crystallography Open Database"}, "ground_state": {"method": "r²SCAN+rVV10", "program": "dft", "energy_above_hull_meV_per_atom": 153, "magnetic_order": "none"}, "notes_on_the_results": {"notes": ["Every transition is moved up by 1.22 eV, which makes the least direct gap 7.33 eV, as in HSE06. The band gap in HSE06 is 7.25 eV, and without phonons nothing is absorbed between the two.", "The transition across r²SCAN+rVV10's least direct gap, at the zone-boundary point k = (0.5, 0, −0.5), is forbidden or nearly so: its Kane energy 2|p|²/m is under 0.01 eV. The first transition at that point whose mean Kane energy is 1 eV or more lies 1.84 eV higher.", "Some polarisation reaches 1 per μm at 7.33 eV, and at 7.62 eV all of them do, a spread of 0.29 eV. The first polarisation lies at 29° from c and the last at 29° from a, 88° apart.", "Up to 14 eV, the mean ε₂, smoothed by 0.1 eV, has peaks of 1.3 at 8.4 eV and 3.1 at 12.0 eV."]}, "run_times": {"this_property": ["HSE06 single point with band energies (58 atoms, 12 k-points, bands at 7 k-points): 63 s on 16 vCPUs (Intel Xeon).", "r²SCAN+rVV10 single point with independent-particle optics (58 atoms, 36 k-points, 18-point k-mesh for the optics, 211 bands, k·p interpolation between the k-points): 22 s on 16 vCPUs (AMD EPYC).", "r²SCAN+rVV10 single point with independent-particle optics (58 atoms, 36 k-points, 1 k-point for the optics, 93 empty bands): 28 s on 16 vCPUs (Intel Xeon).", "Together these used 30 vCPU-minutes."]}}